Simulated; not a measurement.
{"fragment": "WF6", "formula": "WF6", "face": "W(110)", "about": "Part of a network of reactions for the thermal atomic layer deposition of W on itself. The slab was cut from the crystal at rev-vdW-DF2's lattice (a = 3.172 Å), and is 6.7 Å thick, with its lowest 50% of atoms held. In rev-vdW-DF2's tests of this slab with Cl, CO and an adatom, a finer k-mesh than the energies' moved an energy of adsorption by up to 0.04 eV (2.1%), a wider cell (where the site was the same) by 0.010 eV (0.5%), and more held layers by 0.02 eV (0.8%), where the percentages are of those energies' mean size.", "method": "Plane-wave PAW DFT. rev-vdW-DF2 made the structures and vibrations, from starts that learned potentials proposed, and r²SCAN+rVV10, optB88-vdW and RPBE are single points on those structures. optB88-vdW is close kin to rev-vdW-DF2, so their agreement shows little, and RPBE has no dispersion, so it binds large fragments too weakly. A star marks what is adsorbed. Each fragment is alone in its cell on a clean face, where a film that grows is crowded and rough. Energies are electronic, with no zero-point energy unless they say so. The slab is W64, with its lowest 32 atoms held, in a cell of 1.14 nm² by 27.5 Å, with a dipole correction. Its k-mesh is 3×3 for structures and 3×3 for energies, which are extrapolated from a Gaussian smearing of 0.2 eV. Each energy had a search for lower electronic states. rev-vdW-DF2's also tested for a magnet, and the other methods have spin only where it found one. Free molecules and solids were relaxed in rev-vdW-DF2 too, in cells and meshes of their own, and each method has one cutoff for them and the slab. Atoms count as bonded within 1.22 times the sum of their covalent radii plus 0.1 Å, and hollows of different stacking aren't told apart. Wavenumbers are with the slab held still, so by the reduced mass the stretch of a bond to one of its atoms is too low, by up to about half where that atom is much the lighter.", "search": "The learned potential PET-MAD relaxed 112 starts, which were made by bringing the free molecule down onto the face, so a form that lies behind a barrier isn't among them. It then tried 96 changes to the lowest. Another learned potential relaxed 144 more starts. DFT relaxed 5 of the proposed structures. Its metal stayed off the slab. ", "known_errors": ["Against 9 binding energies of H, O and small molecules on Ru, Rh and Ir, derived from measurements, the mean absolute error was 0.33 eV (29% of the mean size) in rev-vdW-DF2, 0.49 (43%) in r²SCAN+rVV10, 0.33 (29%) in optB88-vdW and 0.29 (25%) in RPBE. In rev-vdW-DF2, all of them were too strong. RPBE's error is mostly that of NH₃ and two alkanes, which it binds too weakly or not at all. In rev-vdW-DF2, 7 differences between them of over 0.2 eV (0.61 on average) were 25% off, and 100% had the right sign. So rev-vdW-DF2 missed our pass mark (0.2 eV and 25%, with differences under 50% off and 85% right in sign). Trends between faces are barely tested. No measured case had a halogen, a precursor or a large ligand, or was on Mo or a compound.", "In all 26 whole reactions that were checked against tabulated enthalpies (of metal halides, carbonyls and RuO₄), all four methods put the way from the gaseous precursor to the film too far uphill, by a mean 1.6 to 1.9 eV a molecule (47% to 57% of the mean size). Their spread doesn't show this error, and how it's shared among the steps is unknown.", "A random 75 early fragments were searched again, about three times as hard and from another seed. In rev-vdW-DF2 that found a state over 0.1 eV lower (3% of a mean formation energy) in 6 of them, by at most 0.8 eV. The larger ones among them had had about 50 to 65 starts on PET-MAD, where later ones have 112."], "adsorption_energy_eV": {"reaction": "WF6(g) → WF6*", "rev-vdW-DF2": -1.14, "r²SCAN+rVV10": -1.62, "optB88-vdW": -1.32, "RPBE": -0.17, "range": "1.45 eV, 136% of their mean size (0.48 eV without RPBE)", "signs": "agree"}, "formation_energy_eV": {"reaction": "W(solid) + 6 HF(g) → WF6* + 3 H2(g)", "rev-vdW-DF2": -3.9, "r²SCAN+rVV10": -4.55, "optB88-vdW": -4.55, "RPBE": -2.65, "range": "1.90 eV, 49% of their mean size (0.65 eV without RPBE)", "signs": "agree"}, "desorption": {"about": "Whole, by detailed balance with an ideal gas, assuming that every collision sticks with no barrier, on 15 sites a nm². It may react sooner. The adsorbate's atoms vibrate harmonically on a rigid slab, with imaginary modes and those under 50 cm⁻¹ raised to that, which understates the entropy of what is loosely bound.", "°C": [200, 300, 400], "rev-vdW-DF2_zero_point_change_on_adsorbing_eV": -0.03, "free_energy_of_adsorption_at_10_Pa_eV": {"rev-vdW-DF2": [0.0, 0.23, 0.45], "r²SCAN+rVV10": [-0.48, -0.26, -0.03], "optB88-vdW": [-0.18, 0.05, 0.28]}, "log10_rate_constant_per_s": {"rev-vdW-DF2": [3.7, 5.6, 7.0], "r²SCAN+rVV10": [-1.5, 1.4, 3.4], "optB88-vdW": [1.8, 4.1, 5.7], "range": [5.2, 4.2, 3.6]}, "unbound_at_this_structure_or_too_weakly_bound_for_a_rate_in": ["RPBE"]}, "in_rev-vdW-DF2": {"bonded": "F to 1 W (×3)", "bonds_to_the_slab_Å": {"F4–W(s)": [2.21], "F5–W(s)": [2.21], "F6–W(s)": [2.18]}, "own_bonds_Å": {"W1–F2": 1.87, "W1–F3": 1.86, "W1–F4": 1.99, "W1–F5": 1.99, "W1–F6": 1.99, "W1–F7": 1.86}, "bader_charge_e": -0.94, "bader_charges_e": {"W1": 2.91, "F2": -0.58, "F3": -0.58, "F4": -0.7, "F5": -0.7, "F6": -0.7, "F7": -0.58}, "work_function_eV": {"clean": 5.02, "with_it": 5.37}, "d_band_centre_of_the_bonded_atoms_when_clean_eV": 0.0, "moment_of_the_cell_μB": 1.03, "largest_move_of_a_slab_atom_Å": 0.07, "wavenumbers_cm-1": "39 42 62 64 89 101 121 141 168 203 229 241 264 266 267 411 433 447 617 632 675", "poses_and_their_eV_above_it_on_the_structures_mesh": [["F to 1 W (×3)", 0.0], ["F to 1 W (×3)", 0.06]], "structure_Å": "W1 0.00 0.00 3.56; F2 1.26 -0.88 4.62; F3 0.21 1.60 4.48; F4 1.35 0.65 2.25; F5 -0.16 -1.49 2.25; F6 -1.22 0.86 2.24; F7 -1.44 -0.73 4.47; W(s) 1.51 0.89 0.06; W(s) -0.34 -1.72 0.06; W(s) -1.29 0.91 0.06"}, "doubts": ["Some of these results are doubtful; see the notes after them."], "notes_on_the_results": {"doubts": ["In DFT 1 of its 5 starts didn't stay whole, and the lowest of those became WF5* + F*, so this minimum may be a high and short-lived one, whose energy is no guide to how strongly the face binds it."]}, "run_times": ["a search for a fragment's poses with the learned potential PET-MAD (71 atoms): 492 s on 16 vCPUs (AMD EPYC).", "relaxations with a learned potential, and not DFT (71 atoms): 26 s on one shared H100.", "rev-vdW-DF2 relaxation of a slab, 7 runs (64 to 71 atoms): 78 to 2,183 s each on 16 vCPUs (AMD EPYC, Intel Xeon).", "rev-vdW-DF2 single point on a slab, with a search for lower electronic states, 3 runs (64 to 71 atoms): 57 to 980 s each on 16 vCPUs (AMD EPYC, Intel Xeon).", "r²SCAN+rVV10 single point on a slab, with a search for lower electronic states, 2 runs (64 to 71 atoms): 232 to 539 s each on 16 vCPUs (AMD EPYC, Intel Xeon).", "optB88-vdW single point on a slab, with a search for lower electronic states, 2 runs (64 to 71 atoms): 48 to 256 s each on 16 vCPUs (AMD EPYC).", "RPBE single point on a slab, with a search for lower electronic states, 2 runs (64 to 71 atoms): 58 to 416 s each on 16 vCPUs (AMD EPYC, Intel Xeon).", "rev-vdW-DF2 force constants of an adsorbate by finite differences in the DFT code, 2 runs (71 atoms): 1,905 to 2,188 s each on 16 vCPUs (Intel Xeon)."]}